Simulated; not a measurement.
{"material": "amorphous Sn₆₅In₂₁Zn₁₄ oxide", "family": "amorphous oxide semiconductors", "design": {"base": "Sn", "second": "Zn", "second_percent": 14, "third": "In", "third_percent": 21, "fourth": null, "fourth_percent": 0}, "nominal_atomic_percent": {"In": 7.62, "O": 63.7, "Sn": 23.59, "Zn": 5.08}, "method": "One cell of this glass, which learned potentials quenched from the melt and DFT then relaxed. One cell's values scatter about the glass's. Springs kept the hot anions from pairing. So fast a quench leaves more disorder than a real glass has, and the composition may really crystallise or unmix. VASP then calculated the cells in r²SCAN+rVV10 at one k-point, without spin. A cell counts as relaxed if no force is over 0.15 eV/Å. A learned potential proposes how the ions follow a strain or a field, and directions in which it slides are pinned. That can leave one cell's modulus a fifth too high. The moduli are Voigt's averages, an upper bound. Neighbours are counted within 1.32 times the cation's usual distance to its three nearest anions, and their means are over the cations. The mean bond length averages each kind of bond's median. The formation energy is from the elements' crystals and molecules, whose runs had their own cutoff and k-meshes, with no correction. The electrons' responses are plain r²SCAN's. ε∞ is from our DFT code, by perturbation theory on a 3×3×3 mesh, with the cells as VASP had relaxed them. The ions' part of κ is VASP's, with Born charges from a finite field at one k-point. The spectrum is VASP's, of independent electrons on a 3×3×3 mesh, with the empty bands raised by HSE06's shift. Tauc's line is fitted where α is 30,000 to 200,000 per cm, and no gap is given where it ends well below the cells' lowest transitions. The index is at 633 nm, from our DFT code's ε∞, with that spectrum's dispersion.", "check_against_measurements": {"summary": "Against measurements on dense films and bulk glasses of oxides and oxynitrides, this method's mean error, and its root-mean-square error in a change, were: density 1% low and 5% (45 cases); Young's modulus 18% low and 21% (29 cases); index 1% high and 3% (34 cases); dielectric constant κ 3% low and 37% (76 cases); Tauc gap 13% low and 23% (31 cases, and 1 with no value). Over amorphous materials of all sorts, they were 1% high and 2% for 50 bond lengths, and 1% high and 13% for 53 coordination numbers. No formation energy or thermal conductivity was compared. Those cases had ε∞ from VASP's finite field at one k-point, so the index and κ with our DFT code's ε∞ haven't been compared with measurements.", "properties": {"density": {"bar": "met", "least_change_taken_as_resolved": "12%"}, "Young's modulus": {"bar": "missed, with an error in a change of 21% (23% among films), against a bar of 11% and 64% for predicting no change", "least_change_taken_as_resolved": "26%"}, "refractive index": {"bar": "missed, with an error in a change of 4.1% among films, against a bar of 3.5% and 19% for predicting no change", "least_change_taken_as_resolved": "7%"}, "dielectric constant κ": {"bar": "missed, with an error in a change of 37% (45% among films), against a bar of 15% and 90% for predicting no change", "least_change_taken_as_resolved": "57%"}, "mean bond length": {"bar": "missed, with an error in a change of 2.7% among films, against a bar of 2% and 22% for predicting no change", "least_change_taken_as_resolved": "4%"}, "mean coordination number": {"bar": "missed, with an error in a change of 13% (15% among films), against a bar of 10% and 69% for predicting no change", "least_change_taken_as_resolved": "17%"}}}, "atoms_in_the_cell": {"In": 8, "O": 65, "Sn": 24, "Zn": 5}, "density_g_per_cm3": 6.548, "youngs_modulus_gpa": 101.724, "mean_coordination": 5.622, "mean_bond_length_angstrom": 2.075, "formation_energy_ev_per_atom": -1.737, "static_dielectric_constant": 16.543, "refractive_index": 2.147, "bulk_modulus_gpa": 105.713, "shear_modulus_gpa": 37.967, "electronic_dielectric_constant": 4.353, "hse06_gap_between_levels_at_gamma_ev": 2.18, "failures": [], "structure_from_the_learned_potential": {"cubic_cell_side_angstrom": 10.949, "positions_angstrom": {"In": [[10.64, 9.841, 7.483], [1.342, 5.671, 7.719], [1.432, 4.022, 1.84], [7.988, 2.384, 10.309], [4.732, 2.759, 4.51], [2.687, 2.498, 7.533], [4.087, 9.449, 3.455], [5.171, 10.448, 6.434]], "O": [[6.591, 4.81, 1.073], [10.923, 7.94, 3.092], [4.465, 2.55, 8.633], [10.302, 10.512, 1.724], [7.21, 3.851, 8.895], [8.616, 8.422, 4.09], [2.866, 5.23, 6.213], [5.507, 4.253, 6.389], [0.809, 9.875, 10.654], [4.058, 8.245, 7.046], [6.096, 8.077, 10.493], [5.065, 6.521, 5.193], [1.481, 4.852, 3.745], [7.565, 5.727, 3.392], [3.306, 8.548, 10.008], [1.445, 1.039, 8.566], [8.539, 2.365, 1.38], [0.779, 6.891, 9.352], [9.767, 3.788, 9.573], [10.115, 8.027, 0.609], [8.179, 3.057, 6.546], [5.804, 9.572, 4.686], [3.148, 3.009, 1.329], [3.195, 10.432, 5.347], [9.82, 3.431, 3.3], [0.465, 2.421, 0.803], [1.473, 3.699, 8.666], [6.606, 2.823, 3.389], [6.625, 9.278, 7.852], [4.336, 1.026, 3.087], [6.781, 1.213, 8.838], [5.071, 10.744, 0.549], [3.271, 6.009, 8.688], [9.236, 0.711, 3.973], [9.202, 9.251, 8.961], [10.568, 4.793, 6.815], [7.928, 5.981, 6.685], [9.909, 6.051, 4.409], [1.022, 7.197, 6.221], [8.913, 6.294, 9.126], [9.728, 0.719, 7.573], [0.1, 2.371, 5.528], [2.091, 7.433, 1.321], [5.161, 8.3, 2.072], [4.33, 10.576, 8.584], [5.93, 2.351, 0.331], [2.88, 2.395, 5.534], [2.849, 7.839, 4.253], [2.961, 0.891, 10.685], [7.768, 10.507, 10.795], [5.974, 6.791, 8.288], [7.601, 7.743, 1.473], [7.105, 10.72, 2.477], [5.49, 1.521, 6.111], [7.767, 0.072, 6.029], [1.226, 1.552, 3.054], [1.111, 5.181, 0.202], [1.629, 9.369, 7.883], [9.321, 8.388, 6.659], [4.273, 4.495, 3.322], [9.761, 1.087, 10.118], [9.416, 5.444, 1.358], [4.194, 5.768, 0.452], [2.422, 10.116, 2.273], [0.497, 9.708, 5.438]], "Sn": [[0.893, 8.939, 1.615], [10.313, 6.165, 10.617], [4.972, 1.112, 10.001], [10.435, 7.898, 5.075], [7.944, 4.015, 2.427], [9.245, 1.51, 5.831], [2.318, 8.752, 6.062], [6.229, 2.752, 7.5], [5.874, 6.671, 1.062], [10.207, 1.523, 2.322], [4.973, 8.504, 8.89], [2.801, 1.091, 1.769], [7.694, 10.16, 4.25], [4.576, 5.978, 7.097], [9.685, 10.052, 10.763], [9.078, 7.021, 2.615], [3.275, 5.861, 4.319], [2.349, 10.317, 9.469], [0.316, 2.386, 9.704], [7.929, 7.631, 7.912], [2.557, 6.641, 10.529], [8.824, 4.586, 7.879], [6.531, 9.49, 0.998], [10.822, 4.304, 4.852]], "Zn": [[1.738, 0.991, 4.863], [7.972, 10.753, 8.238], [6.103, 1.398, 2.101], [4.798, 3.937, 1.147], [6.809, 5.704, 5.129]]}}, "structure_relaxed_by_dft": {"cubic_cell_side_angstrom": 10.919, "positions_angstrom": {"In": [[10.606, 9.85, 7.463], [1.346, 5.657, 7.693], [1.438, 4.002, 1.845], [7.956, 2.364, 10.291], [4.72, 2.772, 4.492], [2.675, 2.489, 7.488], [4.093, 9.451, 3.448], [5.15, 10.438, 6.43]], "O": [[6.607, 4.774, 1.033], [10.916, 7.911, 3.102], [4.442, 2.535, 8.603], [10.265, 10.468, 1.731], [7.196, 3.838, 8.882], [8.588, 8.404, 4.061], [2.853, 5.232, 6.167], [5.484, 4.245, 6.371], [0.803, 9.836, 10.634], [4.023, 8.193, 7.033], [6.068, 8.038, 10.469], [5.057, 6.518, 5.165], [1.477, 4.854, 3.734], [7.521, 5.753, 3.336], [3.282, 8.509, 9.977], [1.434, 1.023, 8.524], [8.505, 2.343, 1.386], [0.773, 6.861, 9.329], [9.763, 3.821, 9.569], [10.102, 7.964, 0.62], [8.152, 3.064, 6.524], [5.795, 9.543, 4.698], [3.151, 2.992, 1.336], [3.189, 10.414, 5.35], [9.782, 3.411, 3.318], [0.464, 2.409, 0.801], [1.472, 3.683, 8.635], [6.603, 2.833, 3.407], [6.594, 9.256, 7.834], [4.337, 1.003, 3.076], [6.749, 1.209, 8.814], [5.017, 10.667, 0.514], [3.278, 5.96, 8.671], [9.208, 0.706, 3.966], [9.17, 9.222, 8.944], [10.534, 4.782, 6.805], [7.916, 5.989, 6.662], [9.856, 6.029, 4.4], [1.003, 7.181, 6.196], [8.872, 6.288, 9.112], [9.708, 0.764, 7.572], [0.116, 2.37, 5.526], [2.1, 7.386, 1.336], [5.164, 8.256, 2.1], [4.304, 10.54, 8.551], [5.909, 2.324, 0.335], [2.874, 2.394, 5.492], [2.836, 7.846, 4.23], [2.932, 0.9, 10.648], [7.741, 10.493, 10.777], [5.964, 6.767, 8.263], [7.609, 7.732, 1.437], [7.062, 10.686, 2.48], [5.481, 1.526, 6.082], [7.757, 0.075, 6.035], [1.219, 1.54, 3.046], [1.129, 5.142, 0.198], [1.609, 9.327, 7.866], [9.272, 8.4, 6.631], [4.267, 4.503, 3.283], [9.731, 1.085, 10.101], [9.41, 5.397, 1.367], [4.203, 5.752, 0.464], [2.416, 10.078, 2.266], [0.485, 9.712, 5.416]], "Sn": [[0.901, 8.895, 1.616], [10.289, 6.091, 10.579], [4.945, 1.101, 9.971], [10.389, 7.884, 5.064], [7.936, 4.015, 2.421], [9.223, 1.522, 5.816], [2.301, 8.735, 6.042], [6.206, 2.75, 7.483], [5.888, 6.637, 1.09], [10.176, 1.51, 2.315], [4.95, 8.467, 8.867], [2.796, 1.078, 1.765], [7.673, 10.136, 4.251], [4.564, 5.964, 7.063], [9.653, 10.012, 10.744], [9.08, 7.014, 2.582], [3.274, 5.878, 4.275], [2.336, 10.281, 9.444], [0.318, 2.378, 9.675], [7.909, 7.627, 7.905], [2.56, 6.6, 10.505], [8.794, 4.586, 7.861], [6.503, 9.458, 0.993], [10.8, 4.302, 4.845]], "Zn": [[1.718, 0.967, 4.86], [7.946, 10.734, 8.205], [6.111, 1.414, 2.109], [4.793, 3.926, 1.126], [6.82, 5.753, 5.092]]}}, "run_times": ["r²SCAN response to a field in our DFT code, 4 runs (102 atoms): 29 to 33 s each on one H100."]}